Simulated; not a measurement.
{"reaction": "[TiF₃(H₂O)₃]⁺ + F⁻ ⇌ [TiF₄(H₂O)₂] + H₂O", "what": "Binding of F⁻, to give Ti(IV) with 4 × fluoride, at a net charge of 0", "ligand": {"name": "fluoride", "as_a_neutral_molecule": "HF", "SMILES_without_its_movable_protons,_and_with_its_donors_numbered": "[F-:1]"}, "about": "An equilibrium in water at 25 °C and infinite dilution, of the sort that decides what wet etches, cleans and polishes dissolve and keep in solution. A complex here has one central atom, and is given in its lowest form found, with whatever number of bound waters that has. Ions and ligands are crossed to fill series, so many of these species would really precipitate, polymerise or react further, or form too slowly to be seen, and none of that is considered.", "series": ["Binding of F⁻, to give M(IV) with 4 × fluoride, at a net charge of 0", "Binding of L, with a charge of −1, to give Ti(IV) with 4 × L, at a net charge of 0", "Binding of F⁻, to give Ti(IV) with n × fluoride, at a net charge of +4 − n"], "method": {"solvent": "There are two models of the water, both inside a continuum. The fuller one gives each solute 12 explicit outer waters, beyond any that are bound to its centre. The other has no outer waters. The continuum has no hydrogen bonds, and hydrates small or highly charged ions too weakly, so without outer waters a reaction that neutralises charge is often too favourable by many powers of ten.", "structures": "The learned potential OrbMol-v2, with a cheap continuum and corrections from DFT, searched the number of bound waters, the donors, the protons' places, the shape and the conformation. The lowest forms were then relaxed in B3LYP-D4 by PySCF, in C-PCM water with SMD's radii, with def2-SVP on H to F, def2-TZVP on heavier atoms (less the main groups' f functions), and diffuse functions on N, chalcogens and halogens. They were ranked by their free energy in ωB97M-V, the main method, less 8 kJ/mol for each bound water, which is our estimate of its gain from outer waters. The lowest was given outer waters, as were any close second and any likely form with one or two more bound waters, which may last only among outer ones. The lowest of those was then taken, by that method and the potential's vibrations, or by DFT's own where those were in doubt. It's used in every method. The model with no outer waters uses the form from which that cluster was begun, which needn't be its own lowest. Except under its clusters, a species is described below as it is with no outer waters.", "outer_waters": "The learned potential searched about 250 arrangements of the outer waters on that form, and B3LYP-D4 relaxed the whole of the likeliest cluster in which the solute keeps its protons and ligands. Its vibrations are from one-sided differences of DFT's forces, less the potential's estimate of their anharmonic error. A solute X has the chemical potential of X(H₂O)₁₂, less that of (H₂O)₁₂ at a twelfth of the liquid's concentration. One minimum so stands for the liquid's many arrangements. Bound waters may come off as it relaxes, which leaves more than 12 outer ones, and those further ones are subtracted at water's own chemical potential. The solute's conformation isn't searched again among the waters, so it may keep an inner hydrogen bond that they would really open. A free ligand, or an ion with only water's ligands, usually has the mean of two or three independent searches. Any CCSD(T) value with outer waters is ωB97M-V's, plus what CCSD(T) changes in the reaction without them, in which each proton is for this counted as H₃O⁺ less H₂O. There is none if a species has another form among the waters.", "free_energies": "All methods share the terms for nuclear motion: a rigid rotor with B3LYP-D4's unscaled harmonic vibrations, from differences of its forces, with Grimme's free-rotor entropy for modes under about 100 cm⁻¹. Small imaginary wavenumbers, which waters' nearly free turns often give, count as real. The terms include the spin's multiplicity and the symmetry number, which for a complex and its clusters is that of its donors on the nearest ideal polyhedron, halved if it's chiral and its ligand isn't. A linear complex has the whole molecule's, if that is larger. Other forms, conformers and orbital degeneracy aren't counted. Solutes are at 1 mol/L, and water is the pure liquid.", "stand_ins": "So it searched again, with a closed-shell element standing in for the centre, for the outer waters of [TiF₃(H₂O)₃]⁺, and for the outer waters of [TiF₄(H₂O)₂]. DFT relaxed both results with the real element, and the second was taken if it was clearly lower or a new form.", "energies": "Final energies are single points by PySCF, in the def2-TZVPD basis with density fitting, in SMD's continuum of water at 25 °C, with SMD18's radii for Br and I and at least 2 Å for each metal. Elements past Kr have def2's scalar-relativistic core potentials, and there is no other relativity, no spin–orbit coupling and no counterpoise correction. The second continuum is C-PCM, with 1.2 times the van der Waals radii (1.32 Å for H, and at least 2.4 Å for metals) and no surface tensions. The values in a vacuum are on the same structures. There most ions with two or more negative charges don't bind their last electrons, which only the basis holds in. CCSD(T) is a composite estimate of its basis limit in a vacuum, with ωB97M-V's solvation energy added: Hartree–Fock in quadruple zeta, MP2's correlation extrapolated from triple and quadruple zeta (both by PySCF), and Psi4's DLPNO-CCSD(T) less its local MP2 in triple zeta, with its normal cut-offs, but for a tight one on pairs and looser ones on triples. The bases are jun-cc-pV(n+d)Z for H, B to F and Al to Cl, cc-pwCVnZ for the d block, and aug-cc-pwCVnZ less its highest diffuse shell for the heavier p block, with core potentials from Cu on. The d block's outer cores and the heavier p block's d shells are correlated, and other cores are frozen. On 14 small reactions of ours, the local approximation was 0.014 eV (0.6% of their mean size) from canonical CCSD(T) on average, and at most 0.04 eV (3%), and bound every complex a little too weakly. The local approximation can err more for a metal's oxo ions than for other species. On seven such reactions it was within 0.04 eV of canonical CCSD(T) for four, and off by 1.0, 2.2 and 2.3 powers of ten for the rest, the last being for HMnO₄'s pKa with no outer waters, which it puts at −2.0 against the canonical −4.3 (about 50% off).", "water": "With outer waters, a water molecule's chemical potential is the step from (H₂O)₁₂ to (H₂O)₁₃, by the means of about 16 searches of each. Without them, it's that of one molecule in the continuum, at 55.34 mol/L.", "properties": "Charges, spins and Wiberg's bond orders are of ωB97M-V's orbitals in SMD, in intrinsic atomic orbitals that are built on the free atoms' Hartree–Fock orbitals. The frontier levels are that calculation's too, where the lowest empty one is often a diffuse state, and the dipole is about the centre of mass.", "tests": "Of 464 species that were searched again with twice the starts, 13 came out over 14 kJ/mol lower with outer waters, which is 2.5 powers of ten in a constant, and 13 as much higher. The largest fall was 25 kJ/mol. Of 925 searches of outer waters on ions that had several, 1 ended over 25 kJ/mol above their middle one, or the lower of two. Such a stray is left out, but wouldn't be noticed in a complex with a ligand, which nearly always has only one. In 189 reactions with no outer waters, ωB97M-V/def2-QZVPPD was 2.9 kJ/mol from the main method on average (4.2% of their free energies' mean size). In 189 reactions with no outer waters, ωB97M-V by Psi4 was 0.9 kJ/mol from the main method on average (1.3% of their free energies' mean size).", "runs": "The runs below include those on rival forms, whose warnings needn't apply to the forms that are used."}, "results": [{"model": "with 12 outer waters", "equation": "[TiF₃(H₂O)₃]⁺ + F⁻ ⇌ [TiF₄(H₂O)₂] + H₂O", "known_error": "Against 553 binding constants that were measured, or follow from measured constants, ωB97M-V's values with 12 outer waters were 2.5 powers of ten off on average (50% of their mean size), with a mean error of +1.8. The other methods' average misses were: PBE0-D3(BJ) 3.3, r²SCAN-D4 2.9, CCSD(T) 2.5 (on 131). Between like-charged cases that differ only in the ion or the ligand, the 2741 changes were off by 67% of their measured mean size, and 92% of the 1754 of a power of ten or more had the right sign. Within one oxidation state, the 2708 changes were off by 67% of their measured mean size, and 92% of the 1736 of a power of ten or more had the right sign. The check of ωB97M-V, whose marks were 2 powers of ten, 50% and 85%, was missed. For the 270 with a ligand that we class, like this one, as binding by one donor, the mean error was +0.3, with a standard deviation of 1.9. For the 47 with this case's charges, the mean error was +0.0, with a standard deviation of 2.1. For the 44 with this ligand, the mean error was +0.1, with a standard deviation of 1.5. Too few have this ion to give an error for those.", "scatter": "Independent searches of one solute's outer waters scatter by about 6 kJ/mol, which here is a standard deviation of about 1.5 in the value.", "log₁₀ K of binding": {"ωB97M-V": 7.2, "PBE0-D3(BJ)": 6.4, "r²SCAN-D4": 6.1, "CCSD(T)": 8.7}, "agreement": "The 4 methods agree in sign, and span 2.6, or 36% of ωB97M-V's value. They share the structures and the model of the water, whose errors aren't in that spread."}, {"model": "with no outer waters", "equation": "[TiF₃(H₂O)₃]⁺ + F⁻ ⇌ [TiF₄(H₂O)₂] + H₂O", "known_error": "Against 553 binding constants that were measured, or follow from measured constants, ωB97M-V's values with no outer waters were 9.3 powers of ten off on average (185% of their mean size), with a mean error of +9.3. The other methods' average misses were: PBE0-D3(BJ) 10.0, r²SCAN-D4 10.1, LC-ωPBE-D3(BJ) 10.4, CCSD(T) 9.1 (on 188). Between like-charged cases that differ only in the ion or the ligand, the 2741 changes were off by 121% of their measured mean size, and 93% of the 1754 of a power of ten or more had the right sign. Within one oxidation state, the 2708 changes were off by 120% of their measured mean size, and 93% of the 1736 of a power of ten or more had the right sign. The check of ωB97M-V, whose marks were 2 powers of ten, 50% and 85%, was missed. For the 270 with a ligand that we class, like this one, as binding by one donor, the mean error was +6.9, with a standard deviation of 5.1. For the 47 with this case's charges, the mean error was +7.4, with a standard deviation of 4.2. For the 44 with this ligand, the mean error was +14.4, with a standard deviation of 3.7. Too few have this ion to give an error for those.", "log₁₀ K of binding": {"ωB97M-V": 25.9, "PBE0-D3(BJ)": 26.1, "r²SCAN-D4": 27.3, "LC-ωPBE-D3(BJ)": 25.2, "CCSD(T)": 27.4}, "agreement": "The 5 methods agree in sign, and span 2.2, or 8% of ωB97M-V's value. They share the structures and the model of the water, whose errors aren't in that spread.", "in_another_continuum": {"ωB97M-V in C-PCM": 29.4}}], "free_energy's_parts_kJ_per_mol": {"ωB97M-V energy in a vacuum": -741.5, "ωB97M-V SMD solvation": 597.9, "B3LYP-D4 nuclear motion, with spin and symmetry": -4.4, "total with no outer waters": -148.0, "ωB97M-V change to the model with outer waters": 106.8, "total with 12 outer waters": -41.2}, "species": [{"species": "[TiF₃(H₂O)₃]⁺", "spin": "singlet", "coordination_number": 6, "shape": "distorted octahedral", "opposite_each_other": ["F and H₂O", "F and H₂O", "F and H₂O"], "bonds_to_the_centre": [{"donor": "F", "B3LYP-D4_lengths_Å": [1.779, 1.78, 1.78], "ωB97M-V_bond_orders": [0.88, 0.88, 0.88]}, {"donor": "H₂O", "B3LYP-D4_lengths_Å": [2.107, 2.109, 2.116], "ωB97M-V_bond_orders": [0.36, 0.35, 0.34]}], "ωB97M-V_charges_e": {"Ti": 1.69, "F, on average": -0.45, "H₂O, on average": 0.22}, "most_positive_proton": {"on": "O", "ωB97M-V_charge_e": 0.454, "B3LYP-D4_bond_length_Å": 0.973}, "ωB97M-V_levels_eV": {"highest filled": -12.974, "lowest empty": -0.813}, "ωB97M-V_dipole_D": 14.84, "ωB97M-V_SMD_solvation_energy_kJ_per_mol": -384.4, "CCSD_T1_diagnostic": 0.0224, "B3LYP-D4_zero_point_energy_kJ_per_mol": 212.3, "symmetry_number": 3, "searched": {"relaxations by the learned potential": 352, "constitutions ranked by DFT": 13, "forms that DFT began to relax": 6}, "its_clusters_with_outer_waters": [{"hydrogen_bonds_given_to_the_outer_waters": 6, "hydrogen_bonds_taken_from_them": 1, "ωB97M-V_charge_on_them_e": 0.53, "B3LYP-D4_bonds_to_the_centre_Å": {"F": [1.799, 1.801, 1.804], "H₂O": [2.047, 2.072, 2.112]}, "ωB97M-V_chemical_potential_less_that_with_no_outer_waters_kJ_per_mol": -26.9}]}, {"species": "F⁻", "spin": "singlet", "ωB97M-V_most_negative_donor's_charge_e": -1.0, "ωB97M-V_levels_eV": {"highest filled": -10.196, "lowest empty": 3.901}, "ωB97M-V_dipole_D": 0.0, "ωB97M-V_SMD_solvation_energy_kJ_per_mol": -358.7, "CCSD_T1_diagnostic": 0.0207, "B3LYP-D4_zero_point_energy_kJ_per_mol": 0.0, "symmetry_number": 1, "its_clusters_with_outer_waters": [{"hydrogen_bonds_given_to_the_outer_waters": 0, "hydrogen_bonds_taken_from_them": 5, "ωB97M-V_charge_on_them_e": -0.36, "ωB97M-V_chemical_potential_less_that_with_no_outer_waters_kJ_per_mol": -73.5}, {"hydrogen_bonds_given_to_the_outer_waters": 0, "hydrogen_bonds_taken_from_them": 4, "ωB97M-V_charge_on_them_e": -0.35, "ωB97M-V_chemical_potential_less_that_with_no_outer_waters_kJ_per_mol": -68.4}, {"hydrogen_bonds_given_to_the_outer_waters": 0, "hydrogen_bonds_taken_from_them": 4, "ωB97M-V_charge_on_them_e": -0.33, "ωB97M-V_chemical_potential_less_that_with_no_outer_waters_kJ_per_mol": -70.5}]}, {"species": "[TiF₄(H₂O)₂]", "spin": "singlet", "coordination_number": 6, "shape": "octahedral", "opposite_each_other": ["F and F", "F and H₂O", "F and H₂O"], "bonds_to_the_centre": [{"donor": "F", "B3LYP-D4_lengths_Å": [1.796, 1.796, 1.825, 1.825], "ωB97M-V_bond_orders": [0.83, 0.83, 0.74, 0.74]}, {"donor": "H₂O", "B3LYP-D4_lengths_Å": [2.182, 2.183], "ωB97M-V_bond_orders": [0.29, 0.29]}], "ωB97M-V_charges_e": {"Ti": 1.67, "F, on average": -0.51, "H₂O, on average": 0.18}, "most_positive_proton": {"on": "O", "ωB97M-V_charge_e": 0.441, "B3LYP-D4_bond_length_Å": 0.972}, "ωB97M-V_levels_eV": {"highest filled": -12.472, "lowest empty": -0.267}, "ωB97M-V_dipole_D": 11.75, "ωB97M-V_SMD_solvation_energy_kJ_per_mol": -114.4, "CCSD_T1_diagnostic": 0.0217, "B3LYP-D4_zero_point_energy_kJ_per_mol": 151.1, "symmetry_number": 2, "searched": {"relaxations by the learned potential": 352, "constitutions ranked by DFT": 13, "forms that DFT began to relax": 6}, "B3LYP-D4_harmonic_wavenumbers_cm⁻¹": "116 122 128 154 169 202 209 209 229 233 240 265 295 355 384 576 578 590 626 652 654 1567 1577 3742 3745 3818 3819", "B3LYP-D4_atoms_Å": "Ti 0.000 0.000 0.000; F 0.045 1.595 0.884; F 1.769 -0.164 -0.267; F -0.534 -1.227 -1.241; F -0.112 -1.062 1.443; O -0.098 1.329 -1.728; O -2.153 0.327 0.159; H -0.368 2.251 -1.584; H -0.571 1.023 -2.520; H -2.470 1.219 0.380; H -2.724 0.000 -0.556", "its_clusters_with_outer_waters": [{"hydrogen_bonds_given_to_the_outer_waters": 4, "hydrogen_bonds_taken_from_them": 1, "ωB97M-V_charge_on_them_e": 0.32, "B3LYP-D4_bonds_to_the_centre_Å": {"F": [1.815, 1.818, 1.833, 1.836], "H₂O": [2.102, 2.147]}, "ωB97M-V_chemical_potential_less_that_with_no_outer_waters_kJ_per_mol": 0.1}], "the_first_cluster's_B3LYP-D4_atoms_Å": "Ti 0.000 0.000 0.000; F 0.523 1.240 1.244; F 1.543 0.066 -0.959; F -0.927 -0.940 -1.276; F 0.471 -1.441 0.998; O -0.680 1.727 -1.079; O -1.860 0.087 0.974; H -0.989 2.493 -0.515; H -1.410 1.563 -1.747; H -1.969 0.823 1.645; H -2.678 0.145 0.402; O 0.722 4.494 1.846; H 1.503 4.190 1.308; H 0.870 5.437 2.017; O -1.481 3.763 0.455; H -1.913 4.508 0.010; H -0.686 4.136 0.920; O -2.319 2.178 2.542; H -1.595 2.406 3.177; H -2.200 2.825 1.809; O -2.713 1.236 -2.712; H -3.127 2.032 -3.078; H -3.328 0.922 -2.005; O -5.743 -1.557 0.123; H -5.603 -1.504 1.100; H -6.676 -1.283 -0.026; O -0.129 2.952 3.995; H 0.243 3.536 3.292; H -0.288 3.535 4.752; O -4.077 0.432 -0.484; H -4.487 1.214 -0.080; H -4.728 -0.313 -0.325; O -4.885 1.447 3.146; H -3.967 1.756 2.945; H -5.457 1.943 2.541; O -5.117 -1.257 2.781; H -5.762 -1.568 3.434; H -5.049 -0.280 2.929; O 2.739 3.563 0.310; H 3.470 4.185 0.176; H 2.355 3.414 -0.591; O 1.563 3.059 -2.120; H 0.758 2.565 -1.845; H 1.228 3.868 -2.535; O -8.373 -0.770 -0.418; H -8.393 0.123 -0.796; H -8.929 -0.707 0.375"}], "run_times": ["a search by a learned potential (OrbMol-v2, with a cheap continuum), with single points by B3LYP-D4 in C-PCM water in PySCF, 3 runs (3 to 16 atoms): 18 to 141 s each on 8 vCPUs (AMD EPYC).", "relaxation of the likeliest forms by B3LYP-D4 in C-PCM water, in PySCF, 2 runs (14 to 16 atoms): 136 to 223 s each on 8 vCPUs (AMD EPYC, Intel Xeon).", "a search by a learned potential (OrbMol-v2, with a cheap continuum), with single points and forces by B3LYP-D4 in C-PCM water in PySCF, 2 runs (14 to 16 atoms): 141 to 202 s each on 8 vCPUs (AMD EPYC).", "relaxation of the likeliest forms by B3LYP-D4 in C-PCM water, in PySCF (3 atoms): 17 s on 4 vCPUs (AMD EPYC).", "vibrations by B3LYP-D4 in C-PCM water, in PySCF, 2 runs (3 to 11 atoms): 5 to 236 s each on 4 vCPUs (AMD EPYC).", "def2-TZVPD single points in PySCF, in four functionals in SMD water, and in ωB97M-V also in C-PCM and a vacuum, 9 runs (1 to 16 atoms): 8 to 330 s each on 4 vCPUs (AMD EPYC).", "vibrations by B3LYP-D4 in C-PCM water, in PySCF (13 atoms): 192 s on 16 vCPUs (AMD EPYC).", "a search for forms with more bound waters by a learned potential (OrbMol-v2, with a cheap continuum), with single points by B3LYP-D4 in C-PCM water in PySCF, 2 runs (14 to 16 atoms): 31 to 51 s each on 8 vCPUs (AMD EPYC).", "a search of outer waters by a learned potential (OrbMol-v2, with a cheap continuum), 5 runs (37 to 49 atoms): 409 to 901 s each on 32 vCPUs (AMD EPYC).", "relaxation with outer waters by B3LYP-D4 in C-PCM water, in PySCF, 7 runs (37 to 49 atoms): 219 to 1,399 s each on 16 vCPUs (AMD EPYC, Intel Xeon).", "a search of outer waters by a learned potential (OrbMol-v2, with a cheap continuum), with a closed-shell stand-in for the centre, 2 runs (47 to 49 atoms): 1,109 to 1,200 s each on 32 vCPUs (AMD EPYC).", "vibrations with outer waters by B3LYP-D4 in C-PCM water, in PySCF, 7 runs (37 to 49 atoms): 590 to 1,853 s each on 32 vCPUs (AMD EPYC, Intel Xeon).", "def2-TZVPD single points in PySCF, in three functionals in SMD water, 2 runs (47 to 49 atoms): 922 to 1,055 s each on 16 vCPUs (AMD EPYC, Intel Xeon).", "single point by B3LYP-D4 in C-PCM water, in PySCF (1 atoms): 10 s on 4 vCPUs (AMD EPYC).", "def2-TZVPD single points in PySCF, in three functionals in SMD water, 3 runs (37 atoms): 510 to 528 s each on 8 vCPUs (AMD EPYC)."]}